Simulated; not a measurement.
{"formula": "Cu6SnGe", "space_group": "Pmm2", "property": "optical response and colour of a metal", "method": {"name": "r²SCAN", "program": "dft", "known_error": "In our tests on 21 metals, its reflectance near 633 nm missed the measured one by 4 percentage points in the median, but by 19 to 28 in copper, TiN and AuAl₂, and in an earlier test by 38 in VN."}, "notes": ["The spectrum is that of independent particles, without local fields or spin–orbit coupling. The free electrons' damping isn't calculated, but taken as 0.1 eV. The transitions between bands are smeared by 0.1 eV, and their lifetimes, which would smooth peaks and dips, are left out.", "A reflectance is a flat surface's at normal incidence, and the colour is that of its mirror reflection in daylight. They and ε are means over polarisations. The film is free-standing and has that mean ε, and the sunlight is AM1.5G. The sphere is far smaller than the wavelength, and a value for a range is a mean over photon energy. The dip is the lowest clear local minimum from 390 to 750 nm, and its place is only rough.", "r²SCAN puts the filled d bands of Cu too high, so any transitions from them begin too low, in a true metal by some tenths of an eV.", "The lowest plasmon is taken as the first energy at which ε₁ rises through zero with an ε₂ under 2, or under 5 if that zero is sharp. The strongest peak of energy loss can lie far higher. Over 8 eV ε₁ often grazes zero, so the plasmon can be many eV wide, and another zero could have counted. Its energy hasn't been tested against measurement.", "The remaining notes are on the crystal's structure and ground state.", "r²SCAN puts grey tin, the reference for Sn, about 0.1 eV per atom too far below white tin, the metal (against the real difference in Mehl et al., arXiv:2010.07168). So a metal's formation energy can be about 0.1 eV too high for each Sn atom, as our fit to measured intermetallics also finds, with a wide scatter. That changes its energy above the hull only where elemental Sn is a competing phase."], "structure": {"cell": {"a": 4.21, "b": 5.437, "c": 4.62}, "sites": [["Cu", "1a", 0, 0, 0], ["Cu", "1d", 0.5, 0.5, 0.3625], ["Cu", "2g", 0, 0.2362, 0.5], ["Cu", "2h", 0.5, 0.2351, 0.8228], ["Sn", "1b", 0, 0.5, 0.9927], ["Ge", "1c", 0.5, 0, 0.3304]], "relaxed_in": "r²SCAN", "starting_structure": "a calculated one from the Materials Project"}, "values": {"unscreened_plasma_energy_of_free_electrons_eV": 6.9, "least_unscreened_plasma_energy_over_polarisations_eV": 6.48, "polarisation_of_plasmon_and_onset": "along a", "lowest_plasmon_eV": 15.59, "interband_onset_eV": null, "reflectance_percent": {"450 nm": 60, "550 nm": 55, "633 nm": 51, "650 nm": 50}, "permittivity_at_633_nm": {"ε1": 0.55, "ε2": 17}, "dip_in_reflectance": {"wavelength_nm": 670, "reflectance_percent": 49}, "interband_ε2": {"0.5 eV": 69, "0.75 eV": 34, "1 eV": 17, "1.25 eV": 11, "1.5 eV": 9.9, "2 eV": 17, "3 eV": 14, "5 eV": 7.2}, "colour_CIELAB": {"L*": 79, "a*": -3, "b*": -4, "C*": 5}, "sunlight_absorbed_by_an_opaque_piece_percent": 31, "daylight_through_a_10_nm_film_percent": 22, "width_of_hyperbolic_range_eV": 0.0, "absorption_of_a_small_sphere_in_water_um2_per_um3": {"400 to 700 nm": 15, "700 to 1350 nm": 6.0}, "mean_interband_ε2_from_800_to_2500_nm": 24}, "ground_state": {"method": "r²SCAN", "program": "dft", "energy_above_hull_meV_per_atom": 35, "magnetic_order": "none"}, "notes_on_the_results": {"notes": ["The free electrons' plasma energy is 6.90 eV (7.6 along a, 6.5 along b and 6.5 along c). The plasmon is given for light polarised along a, where the crystal conducts best. With the transitions between bands, the lowest plasmon lies at 15.59 eV, where that polarisation's ε₁ rises through zero and ε₂, with the free electrons' part, is 0.89.", "Up to 8 eV, the mean ε₂ of the transitions between bands has a local peak of 22 at 2.4 eV. For light polarised along a, the ε₂ of the transitions between bands is already over 1 at 0.3 eV, the lowest energy that is looked at, so no onset is given. A clear window, in which it stays under 1 just above the plasmon, is looked for only where the plasmon lies under 5 eV.", "At 633 nm, by axis, ε is −1.3 + 16i along a, 4.8 + 16i along b and −1.8 + 19i along c. Depending on the polarisation, it reflects 51% along a, 46% along b and 55% along c, a contrast of 9 points.", "Between 0.5 and 5 eV, a small sphere of it in water absorbs with its most prominent peak at 1.70 eV, where its cross-section for each volume is 16 μm² per μm³ and ε is −3.6 + 9.4i for the polarisation that absorbs most. By 5 eV that cross-section has risen further, to 71. The sphere's plasmon needs ε₁ near −3.5 and a small ε₂.", "From 1.79 eV to 2.31 eV, ε₁ is negative for one polarisation and positive for another. But to count as hyperbolic it has to be larger in size than ε₂ in both, and no such range is 0.05 eV wide. Within that stretch it comes nearest at 1.84 eV, where ε is −2.6 + 14i along a, 2.2 + 12i along b and −2.0 + 17i along c."]}, "run_times": {"this_property": ["r²SCAN single point with independent-particle optics (8 atoms, 560 k-points, 34 empty bands, k·p interpolation between the k-points): 41 min on 4 vCPUs (Intel Xeon 6975P-C)."]}}